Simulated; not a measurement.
{"formula": "Na2S2", "space_group": "P6_3/mmc", "property": "relaxed structure and ground state", "method": {"name": "HSEsol", "program": "dft", "in_general": "The crystal is relaxed with density functional theory in a plane-wave PAW code, using HSEsol, a hybrid of PBEsol with a quarter of exact exchange at short range, with spin. DFT starts from a learned potential's guess (PET-MAD or PET-OMat) where that lies near the starting structure, and from the starting structure too where the guess goes far. A few collinear magnetic orders are tried wherever a moment survives, and the relaxation keeps the starting symmetry unless such an order lowers it. All this is at 0 K, for perfectly ordered crystals, without zero-point energy, spin–orbit coupling, a Hubbard U or long-range dispersion forces. Here r²SCAN relaxes each crystal first and searches its magnetic orders. HSEsol then relaxes it again on a coarser k-mesh, and its energy is corrected to the usual mesh by the change that r²SCAN shows between the two. In HSE06, where we tested it, that leaves an error of about 2 meV per atom in an insulator, and up to 20 in a metal. Where both functionals give a crystal no moments and a gap of over 0.15 eV, and r²SCAN shows that the coarser mesh displaces its structure, that is corrected in the same way.", "caveats": ["HSEsol keeps HSE06's screening length, which HSE06's authors chose partly by its agreement with 13 solids' measured band gaps, and this crystal may have been among them.", "This is β-Na₂S₂, one of its two hexagonal forms."]}, "notes": ["Its formula, as written here, counts as 2 formula units."], "values": {"volume_Å3_per_atom": 21.59, "density_g_per_cm3": 2.12, "formation_energy_eV_per_atom": -0.932, "band_gap_eV": 2.33, "least_direct_gap_eV": 2.33, "magnetic_order": "none"}, "structure": {"cell": {"a": 4.442, "c": 10.106}, "sites": [["Na", "2a", 0, 0, 0], ["Na", "2c", "1/3", "2/3", 0.25], ["S", "4f", "1/3", "2/3", 0.6443]], "relaxed_in": "HSEsol", "starting_structure": "a calculated one from the Materials Project", "before_relaxation": {"space_group": "P6_3/mmc", "cell": {"a": 4.452, "c": 10.176}, "sites": [["Na", "2a", 0, 0, 0], ["Na", "2c", "1/3", "2/3", 0.25], ["S", "4f", "1/3", "2/3", 0.6442]]}}, "notes_on_the_results": {"notes": ["Relaxed Na₂S₂ (its formula unit is taken as NaS): space group P6_3/mmc, 8 atoms in the primitive cell, 21.59 Å³ per atom, 2.12 g/cm³", "Neighbours: Na1 has 6 S at 2.95 Å [NaS₆ octahedron, angles 82 to 98°]. Na2 has 6 S at 2.78 Å. S has 1 S at 2.14 Å and 6 Na (3 at 2.78 and 3 at 2.95 Å). The shortest Na–Na distance is 3.60 Å.", "Formation energy: −0.932 eV per atom, from bcc Na (space group Im-3m) and orthorhombic S₈ (space group Fddd).", "Magnetism: no moments.", "r²SCAN had relaxed the crystal to 21.96 Å³ per atom.", "Band gap (HSEsol): 2.33 eV, direct, at Γ. On this structure r²SCAN's gap is 1.70 eV, and direct."]}, "run_times": {"this_calculation": ["r²SCAN single point, 4 runs (8 atoms): from 4 s (75 k-points, spin-polarised) to 14 s (324 k-points) on 4 vCPUs, summing to 35 s.", "r²SCAN relaxation (8 atoms, 75 k-points, 5 steps): 14 s on 4 vCPUs (Intel Xeon).", "HSEsol relaxation (8 atoms, 50 k-points, 4 steps): 23 s on 16 vCPUs (AMD EPYC).", "r²SCAN single point with band energies, 2 runs (8 atoms, 75 k-points): 3 s (bands at 3 k-points) and 15 s (bands at 48 k-points) on 4 vCPUs.", "HSEsol single point (8 atoms, 75 k-points): 14 s on 16 vCPUs (AMD EPYC).", "Together these used 14 vCPU-minutes."]}}